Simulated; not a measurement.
{"formula": "GaAlF6", "space_group": "R-3", "property": "Seebeck coefficient against doping and temperature", "of": {"carriers": "holes"}, "method": {"name": "Boltzmann equation at a constant relaxation time, on HSE06's bands with spin–orbit coupling, as our own script fitted them to its levels and r²SCAN's", "program": "The DFT code and BoltzTraP2 26.3.1", "known_error": "In our only tests with gaps over 1 eV in r²SCAN, on three oxides and TiCoSb, whose gaps reach 2.2 eV, it fell short of all 14 measured coefficients, typically by a third."}, "notes": ["BoltzTraP2 interpolated the bands from 128 k-points that symmetry leaves distinct, and misses further points near the edges by about 1 meV.", "Each mass is that of one parabolic band with as many holes and the same conductivity or Seebeck coefficient.", "The values without an axis are for grains of all orientations side by side.", "While one sign of carrier conducts, the coefficient depends on how the relaxation time changes with energy, and not on its length. The second set of values has scattering in proportion to the density of states, which in doped crystals missed measurements by more, nearly always falling short, and sometimes had the wrong sign.", "Doping only moves the Fermi level in the static crystal's bands, which is crude at 10²¹ per cm³. Phonon drag and polarons are left out, and whether the crystal can be so doped or so heated isn't calculated.", "The remaining notes are on the crystal's structure and ground state.", "The gap of a halide in r²SCAN is typically 25 to 35% too narrow, by our tests."], "caution": "Some of these results are doubtful; see the notes after them.", "values": {"net_doping_per_cm3": [1e+18, 1e+19, 1e+20, 1e+21], "seebeck_coefficient_microvolt_per_K": {"300 K": [835, 636, 439, 246], "600 K": [898, 700, 502, 303], "900 K": [927, 728, 530, 331]}, "seebeck_coefficient_with_scattering_by_density_of_states_microvolt_per_K": {"300 K": [772, 573, 376, 190], "600 K": [860, 661, 463, 267], "900 K": [898, 700, 501, 303]}, "seebeck_coefficient_by_axis_microvolt_per_K": {"a": {"300 K": [857, 659, 461, 267], "600 K": [910, 712, 514, 314], "900 K": [934, 736, 537, 338]}, "c": {"300 K": [812, 614, 416, 224], "600 K": [882, 683, 485, 287], "900 K": [916, 717, 519, 321]}}, "conductivity_over_relaxation_time_1e18_per_ohm_m_s": {"300 K": [0.0037, 0.037, 0.37, 3.7], "600 K": [0.0033, 0.033, 0.33, 3.2], "900 K": [0.0027, 0.027, 0.27, 2.6]}, "conductivity_over_relaxation_time_by_axis_1e18_per_ohm_m_s": {"a": {"300 K": [0.0028, 0.028, 0.28, 2.9], "600 K": [0.0029, 0.029, 0.29, 2.9], "900 K": [0.0024, 0.024, 0.24, 2.4]}, "c": {"300 K": [0.0055, 0.055, 0.55, 5.3], "600 K": [0.0042, 0.042, 0.41, 4.0], "900 K": [0.0032, 0.032, 0.31, 3.1]}}, "fermi_level_below_the_valence_band_top_eV": {"300 K": [-0.18, -0.12, -0.06, 0.0], "600 K": [-0.42, -0.3, -0.18, -0.06], "900 K": [-0.68, -0.51, -0.33, -0.15]}, "conductivity_mass_in_electron_masses": {"300 K": [7.7, 7.7, 7.7, 7.6], "600 K": [8.6, 8.6, 8.6, 8.7], "900 K": [11, 11, 11, 11]}, "seebeck_mass_in_electron_masses": {"300 K": [14, 14, 14, 14], "600 K": [11, 11, 11, 11], "900 K": [9.5, 9.5, 9.5, 9.4]}, "highest_power_factor_over_relaxation_time_1e10_W_per_m_K2_s": {"300 K": 22, "600 K": 30, "900 K": 29}, "doping_at_that_power_factor_per_cm3": {"300 K": 1e+21, "600 K": 1e+21, "900 K": 1e+21}, "seebeck_coefficient_at_that_power_factor_microvolt_per_K": {"300 K": 246, "600 K": 303, "900 K": 331}, "gap_of_these_bands_eV": 8.91}, "structure": {"cell": {"a": 4.903, "c": 12.792}, "sites": [["Ga", "3a", 0, 0, 0], ["Al", "3b", 0, 0, 0.5], ["F", "18f", 0.0082, 0.3986, 0.2481]], "relaxed_in": "r²SCAN", "starting_structure": "a calculated one from the Alexandria database"}, "ground_state": {"method": "r²SCAN", "program": "dft", "energy_above_hull_meV_per_atom": 4, "magnetic_order": "none"}, "notes_on_the_results": {"notes": ["The holes are so heavy that they may hop rather than move in bands, which the calculation assumes.", "The bands are r²SCAN's, corrected by a fit to HSE06's own levels at 62 k-points. Near the edges the fit misses a point that is left out of it by about 3 meV, on average.", "The bands have a gap of 8.91 eV, against a gap of 7.40 eV in r²SCAN with spin–orbit coupling.", "Within 0.3 eV of their top, the valence bands have maxima at Γ (one valley), at Γ (one valley, 0.03 eV lower), at the zone-boundary point k = (0, 0, 1.5) (one valley, 0.25 eV lower), at the zone-boundary point k = (0.5, 0, 0.5) (3 valleys, 0.27 eV lower) and further off at other points. Here k is in the reciprocal axes of the conventional cell. Valleys with a barrier of under 15 meV between them count as one.", "The highest power factor is sought among the dopings of 10¹⁷ to 10²¹ per cm³ that give the coefficient the carriers' own sign, and leave the Fermi level within 0.5 eV of the gap. At 300, 600 and 900 K it is still rising at one of those limits."]}, "run_times": {"this_property": ["r²SCAN+SOC single point with band energies, 3 runs (8 atoms, 100 k-points): from 6 s (bands at 55 k-points) to 9 s (bands at 74 k-points) on 16 vCPUs (AMD EPYC), summing to 21 s.", "r²SCAN+SOC single point with band energies (8 atoms, 100 k-points, bands at 14 k-points): 9 s on 4 vCPUs (AMD EPYC).", "Gaussian-process model of a hybrid's correction to the bands, 3 runs: 1 to 2 s each on 4 vCPUs (AMD EPYC), summing to 5 s.", "HSE06+SOC single point with band energies, 2 runs (8 atoms, 4×4×4 k-mesh, light settings): 36 s (bands at 28 k-points) and 45 s (bands at 20 k-points) on 16 vCPUs (AMD EPYC).", "BoltzTraP2, band interpolation and Boltzmann transport (8 atoms, 10 bands, 128 irreducible k-points): 12 s on 4 vCPUs (AMD EPYC).", "BoltzTraP2, band interpolation and search for valleys (8 atoms, 10 bands, 128 irreducible k-points): 5 s on 4 vCPUs (AMD EPYC).", "Together these used 29 vCPU-minutes."]}}